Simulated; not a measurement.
{"formula": "Zr3Pd4Sb4", "space_group": "I-42m", "property": "relaxed structure and formation energy", "method": {"name": "r²SCAN", "program": "dft", "known_error": "On compounds other than oxides and halides in our tests, it missed measured formation enthalpies by 0.06 eV per atom and volumes by 1.6% on average. Its competing phases and elements may have used one too. Put on one zero, their energies agreed within 0.13 meV per atom in nine of ten, but about one magnetic run in fifty ended in another state."}, "notes": ["A learned potential took the relaxation's first steps, and DFT finished it. No distortion of lower symmetry was looked for, except any that an order of spins or orbitals brings, so the crystal may be unstable against one.", "The values with spin–orbit coupling rest on a further run, with no atom moved. All the others leave it out.", "The hull is built from a list of measured and predicted phases of these elements, in the same method. Most of those were relaxed by a learned potential and then loosely by DFT, which in a few left the potential's cell as it was.", "In our tests the cohesive energies of 22 transition metals missed by 0.4 eV per atom on average, and a compound carries its elements' errors in proportion.", "A label such as Zr1 counts that element's sites, in the structure's order.", "Our list of phases has no other structure of this formula, so none was compared."], "caution": "Some of these results are doubtful; see the notes after them.", "structure": {"cell": {"a": 6.347, "c": 12.518}, "sites": [["Zr", "2a", 0, 0, 0], ["Zr", "4d", 0, 0.5, 0.25], ["Pd", "8i", 0.2401, 0.2401, 0.1288], ["Sb", "4c", 0, 0.5, 0], ["Sb", "4e", 0, 0, 0.2604]], "relaxed_in": "r²SCAN", "before_relaxation": {"source": "a calculated one from the Open Quantum Materials Database", "space_group": "I-42m", "cell": {"a": 6.36, "c": 12.596}, "sites": [["Zr", "2a", 0, 0, 0], ["Zr", "4d", 0, 0.5, 0.25], ["Pd", "8i", 0.242, 0.242, 0.128], ["Sb", "4c", 0, 0.5, 0], ["Sb", "4e", 0, 0, 0.2594]]}}, "values": {"formation_energy_eV_per_atom": -0.832, "energy_above_hull_meV_per_atom": 0, "cohesive_energy_eV_per_atom": 4.8, "band_gap_eV": 0.82, "gap_is_direct": false, "least_direct_gap_eV": 1.15, "density_g_per_cm3": 7.81, "volume_Å3_per_atom": 22.92, "magnetic_order": "none", "formation_energy_with_spin_orbit_eV_per_atom": -0.828, "band_gap_with_spin_orbit_eV": 0.78, "least_direct_gap_with_spin_orbit_eV": 1.11, "dimensions_of_bonding": 3, "is_polar": false, "nearest_neighbours_Å": {"Zr–Pd": 2.69, "Pd–Sb": 2.71}, "neighbours": {"Zr1": "4 Pd at 2.69 Å and 6 Sb (4 at 3.17 and 2 at 3.26 Å)", "Zr2": "4 Pd at 2.71 Å and 6 Sb (2 at 3.13 and 4 at 3.18 Å)", "Pd": "3 Zr (1 at 2.69 and 2 at 2.71 Å) and 4 Sb (2 at 2.71 and 2 at 2.76 Å)", "Sb1": "4 Pd at 2.76 Å and 4 Zr (2 at 3.13 and 2 at 3.17 Å)", "Sb2": "4 Pd at 2.71 Å and 5 Zr (4 at 3.18 and 1 at 3.26 Å)"}, "lowest_mixture_of_other_formulas": [{"formula": "Zr3Pd3Sb4", "space_group": "I-43d", "share_of_atoms": 0.818, "formation_energy_eV_per_atom": -0.757, "structure_is_by_analogy": true}, {"formula": "ZrPd3", "space_group": "P6_3/mmc", "share_of_atoms": 0.109, "formation_energy_eV_per_atom": -0.847, "structure_is_from": "the Materials Project"}, {"formula": "PdSb", "space_group": "P6_3/mmc", "share_of_atoms": 0.073, "formation_energy_eV_per_atom": -0.429, "structure_is_from": "the Materials Project"}], "energy_above_that_mixture_meV_per_atom": -88}, "notes_on_the_results": {"notes": ["The formation energy is relative to ω-Zr (lower in r²SCAN than its usual form), fcc Pd (ferromagnetic in r²SCAN, unlike the real metal; the moments lower it by about 10 meV per atom) and rhombohedral Sb.", "The relaxed crystal is itself among the listed phases, one from OQMD.", "No moments survive from a start with parallel spins.", "The band gap is indirect, from the zone-boundary point k = (0.5, 0.5, 0) to the zone-boundary point k = (0, 0, 1). The least direct gap lies at Γ. Here k is in the reciprocal axes of the conventional cell.", "Without spin–orbit coupling, a narrow gap in r²SCAN of a compound of Sb, Te, Hg or Tl can be too wide as well as too narrow."]}, "run_times": {"relaxation_and_ground_state": ["The learned potential PET-MAD, first guess at the structure, which DFT may not use (11 atoms): 12 s on 4 vCPUs (AMD EPYC).", "r²SCAN single point, 4 runs (11 atoms): from 11 s (75 k-points) to 21 s (6×6×6 k-mesh) on 4 vCPUs (AMD EPYC), summing to 65 s.", "r²SCAN relaxation (11 atoms, 75 k-points, 5 steps): 22 s on 4 vCPUs (AMD EPYC).", "r²SCAN single point with band energies, 2 runs (11 atoms, 5×5×5 k-mesh): 21 s (bands at 10 k-points) and 39 s (bands at 62 k-points) on 4 vCPUs (AMD EPYC).", "r²SCAN+SOC single point with band energies (11 atoms, 75 k-points, bands at 9 k-points): 22 s on 16 vCPUs (AMD EPYC).", "Together these used 16 vCPU-minutes."]}}